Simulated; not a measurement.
{"formula": "PdTiS2", "space_group": "R-3m", "property": "relaxed structure and formation energy", "method": {"name": "r²SCAN", "program": "dft", "known_error": "On compounds other than oxides and halides in our tests, it missed measured formation enthalpies by 0.06 eV per atom and volumes by 1.6% on average. Its competing phases and elements may have used any of our builds. Put on one zero, their energies agreed within 0.13 meV per atom in nine of ten, but about one magnetic run in fifty ended in another state."}, "notes": ["A learned potential took the relaxation's first steps, and DFT finished it. No distortion of lower symmetry was looked for, except any that an order of spins or orbitals brings, so the crystal may be unstable against one.", "The hull is built from a list of measured and predicted phases of these elements, in the same method. Most of those were relaxed by a learned potential and then loosely by DFT, which in a few left the potential's cell as it was.", "In our tests the cohesive energies of 22 transition metals missed by 0.4 eV per atom on average, and a compound carries its elements' errors in proportion.", "The states at the Fermi level are averaged over about 0.1 eV.", "Our list of phases has no other structure of this formula, so none was compared."], "values": {"formation_energy_eV_per_atom": -1.055, "energy_above_hull_meV_per_atom": 103, "cohesive_energy_eV_per_atom": 4.73, "band_gap_eV": 0.0, "states_at_fermi_level_per_eV_per_atom": 0.49, "unenhanced_sommerfeld_coefficient_mJ_per_K2_per_mol_of_atoms": 1.16, "density_g_per_cm3": 4.95, "volume_Å3_per_atom": 18.3, "magnetic_order": "none", "dimensions_of_bonding": 3, "is_polar": false, "nearest_neighbours_Å": {"Pd–S": 2.28, "Ti–S": 2.42}, "neighbours": {"Pd": "2 S at 2.28 Å (180° apart)", "Ti": "6 S at 2.42 Å and 6 Ti at 3.37 Å [TiS₆ octahedron]", "S": "1 Pd at 2.28 Å and 3 Ti at 2.42 Å"}, "shortest_distances_of_other_pairs_Å": {"Pd–Pd": 3.37}, "lowest_mixture_of_other_formulas": [{"formula": "PdTi3S6", "space_group": "R-3", "share_of_atoms": 0.793, "formation_energy_eV_per_atom": -1.379, "structure_is_by_analogy": true}, {"formula": "TiPd8", "space_group": "I4/mmm", "share_of_atoms": 0.11, "formation_energy_eV_per_atom": -0.357, "structure_is_by_analogy": true}, {"formula": "Pd3S", "space_group": "Cmcm", "share_of_atoms": 0.098, "formation_energy_eV_per_atom": -0.27, "structure_is_from": "the Materials Project"}], "energy_above_that_mixture_meV_per_atom": 103}, "structure": {"cell": {"a": 3.375, "c": 22.262}, "sites": [["Pd", "3a", 0, 0, 0], ["Ti", "3b", 0, 0, 0.5], ["S", "6c", 0, 0, 0.1024]], "relaxed_in": "r²SCAN", "before_relaxation": {"source": "a calculated one from the Alexandria database", "space_group": "R-3m", "cell": {"a": 3.35, "c": 22.539}, "sites": [["Pd", "3a", 0, 0, 0], ["Ti", "3b", 0, 0, 0.5], ["S", "6c", 0, 0, 0.102]]}}, "notes_on_the_results": {"notes": ["Through its 6 S, Ti shares edges with 6 Ti. That count leaves out Pd.", "The formation energy is relative to fcc Pd (ferromagnetic in r²SCAN, unlike the real metal; the moments lower that metal by about 10 meV per Pd atom), ω-Ti (lower in r²SCAN than its usual form) and orthorhombic S₈.", "No lower state came from starting with parallel or opposed spins. The first, coarse run had moments, which died in the relaxation."]}, "run_times": {"relaxation_and_ground_state": ["The learned potential PET-MAD, first guess at the structure, which DFT may not use (4 atoms): 13 s on 4 vCPUs (AMD EPYC).", "r²SCAN single point, 6 runs: from 5 s (4 atoms, 512 k-points, light settings) to 12 s (8 atoms, 256 k-points, spin-polarised, light settings) on 4 vCPUs (Intel Xeon), summing to 50 s.", "r²SCAN single point, 2 runs (8 atoms, 256 k-points, spin-polarised, light settings): 10 to 12 s each on 16 vCPUs (Intel Xeon).", "r²SCAN relaxation, 3 runs (4 atoms, 5 steps): from 7 s to 13 s (both of those: 675 k-points, spin-polarised) on 16 vCPUs (Intel Xeon), summing to 32 s.", "r²SCAN single point with band energies (4 atoms, 722 k-points, bands at 319 k-points): 12 s on 4 vCPUs (Intel Xeon).", "Together these used 19 vCPU-minutes."]}}